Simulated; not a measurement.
{"formula": "Cs3SrSn2Br9", "space_group": "P-3m1", "property": "effective masses", "method": {"name": "r²SCAN+rVV10 without spin–orbit coupling or phonons, as the bare bands' conductivity masses, averaged over each edge's carriers at 300 K", "program": "The DFT code and BoltzTraP2 26.3.1", "known_error": "In our tests against HSE06 with spin–orbit coupling, r²SCAN's mean masses were 8% off for the electrons of 12 semiconductors and 13% off for the holes of nine, which were mostly too light."}, "notes": ["A carrier's mass is the harmonic mean over directions.", "The distance to the next band is the least at one k-point, among the states within 0.1 eV of the edge.", "Spin–orbit coupling on its heavy atoms can change the masses markedly.", "The remaining notes are on the crystal's structure and ground state.", "The gap of a halide in r²SCAN+rVV10 is typically 25 to 35% too narrow, by our tests.", "With spin–orbit coupling a gap in r²SCAN+rVV10 is usually too narrow, so it needn't be nearer the real one than the gap without."], "structure": {"cell": {"a": 8.253, "c": 10.11}, "sites": [["Cs", "1a", 0, 0, 0], ["Cs", "2d", "1/3", "2/3", 0.3311], ["Sr", "1b", 0, 0, 0.5], ["Sn", "2d", "1/3", "2/3", 0.8376], ["Br", "3e", 0.5, 0, 0], ["Br", "6i", 0.1686, 0.8314, 0.6692]], "relaxed_in": "r²SCAN+rVV10", "starting_structure": "a calculated one from the Alexandria database"}, "values": {"electron_mass_mₑ": 0.48, "electron_masses_by_direction_mₑ": {"in the ab plane": 0.43, "along c": 0.62}, "electron_density_of_states_mass_mₑ": 0.43, "effective_density_of_conduction_states_at_300_K_per_cm3": 7.2e+18, "conduction_bottom_at": "Γ", "distance_to_the_next_conduction_band_eV": 0.16, "hole_mass_mₑ": 0.45, "hole_masses_by_direction_mₑ": {"in the ab plane": 0.47, "along c": 0.42}, "hole_density_of_states_mass_mₑ": 0.42, "effective_density_of_valence_states_at_300_K_per_cm3": 6.9e+18, "valence_top_at": "Γ", "distance_to_the_next_valence_band_eV": 1.92}, "ground_state": {"method": "r²SCAN+rVV10", "program": "dft", "energy_above_hull_meV_per_atom": 34, "magnetic_order": "none"}, "run_times": {"this_property": ["r²SCAN+rVV10 single point with band energies, 5 runs (15 atoms, 18 k-points): from 16 s (bands at 17 k-points) to 43 s (bands at 320 k-points) on 16 vCPUs (Intel Xeon), summing to 2.3 min.", "r²SCAN+rVV10 single point with band energies (15 atoms, 18 k-points, bands at 4 k-points): 23 s on 4 vCPUs (Intel Xeon).", "BoltzTraP2, band interpolation and Boltzmann transport (15 atoms, 4 bands, 257 irreducible k-points): 5 s on 4 vCPUs (AMD EPYC).", "Together these used 39 vCPU-minutes."]}}